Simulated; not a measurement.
{"formula": "KAl(CO3)(OH)2", "space_group": "Cmcm", "property": "lattice thermal conductivity", "of": {"temperature_K": 600}, "method": {"name": "the phonons' Boltzmann equation with three-phonon, four-phonon and isotope scattering, and wave-like tunnelling between branches, on forces from r²SCAN", "program": "The DFT code, phono3py 4.13 and FourPhonon 1.3, with our own scripts for the force constants", "known_error": "In our tests near 300 K, some in PBEsol, crystals that were too anharmonic for this method or had imaginary modes came out at 0.3 to 4 times the measured value."}, "notes": ["The crystal is taken as perfectly ordered, and any mixing of its elements on one kind of site, as in a solid solution, would usually lower the conductivity, and greatly if their masses differ widely.", "An element's sites are numbered in the order in which the structure lists them.", "Wavevectors q are in the reciprocal axes of the conventional cell. After ≡ comes the shortest equivalent one.", "The remaining notes are on the crystal's structure and ground state.", "The gap in r²SCAN is typically 20 to 30% too narrow, by our tests."], "caution": "Some of these results are doubtful; see the notes after them.", "values": {"conductivity_W_per_m_K": null}, "structure": {"cell": {"a": 6.272, "b": 11.956, "c": 5.641}, "sites": [["K", "4c", 0, 0.3419, 0.25], ["Al", "4a", 0, 0, 0], ["H", "8g", 0.2127, 0.5803, 0.25], ["C", "4c", 0, 0.788, 0.25], ["O", "4c", 0, 0.6819, 0.25], ["O", "8f", 0, 0.1584, 0.5505], ["O", "8g", 0.1998, 0.0131, 0.25]], "relaxed_in": "r²SCAN", "starting_structure": "a calculated one from the Materials Project"}, "ground_state": {"method": "r²SCAN", "program": "dft", "energy_above_hull_meV_per_atom": 0, "magnetic_order": "none"}, "notes_on_the_results": {"notes": ["The conductivity isn't settled, since the calculation gives its phonons a mean width of 13.6% of their frequencies, which is too wide for the method, whose limit is 8%. That width may be the method's error, since the crystal has stiff bonds, with phonons up to 3597 cm⁻¹, and where such bonds swing, as in a molecular ion, this method can overstate four-phonon scattering. Without four-phonon scattering, whose calculated rates are unsure once they are so high, the mean width would be 3.3%. The fitted force constants give no imaginary phonon.", "The solution itself came to 2.38 W/(m K), as a mean over directions. That and the figures below may be far off, and count as no values. In our tests, crystals that were too anharmonic mostly came out at 0.4 to 0.9 times their measured conductivities, but CuI at 4 times. The force constants were fitted to the forces in 70 randomly displaced supercells, with Born charges found by perturbation theory with r²SCAN.", "By direction, the solution came to 0.96 W/(m K) along a, 1.47 along b and 4.71 along c.", "The heat capacity is 3.05 MJ/(m³ K). In displacements as large as classical thermal motion's, the cubic forces are 21% of the harmonic ones. The strongest bonds set that figure, which says little of a loosely held atom. Over all the modes, most of which carry little heat, the phonons' widths are on average 13.6% of their frequencies, and would be 3.3% without four-phonon scattering. Four-phonon collisions make 36% of the scattering of those that carry the heat.", "Half of the heat is carried by phonons below 69 cm⁻¹, and nine tenths below 467, in a spectrum that reaches 3597 and whose widest gap runs from 1612 to 3525. Half is carried by free paths of over 4.2 nm, in modes that hold 1.2% of the heat capacity. Half is carried by phonons that are faster than 3.6 km/s, and half by those that live longer than 1.4 ps. These medians follow whichever modes still carry the heat, so more scattering can raise them. Those figures are of the mean over directions. In the worst one, half of the heat is carried by modes that hold 0.31% of the heat capacity, and the carriers' velocities have a median component that way of 1.8 km/s, and their lifetimes a median of 1.6 ps. In the best, those are 1.1%, 3.6 km/s and 1.1 ps.", "By frequency, in steps of 100 cm⁻¹ from zero, the shares of the heat are 60, 7, 6, 6, 12 and 5%, with 4% above 600. By branch, counted from the lowest at each wavevector, the first 6 carry 11, 32, 16, 2, 1 and 1%, and the other 54 together 37%.", "These are the 8 modes with the largest shares of the heat on this mesh of 378 wavevectors, each with its number of equivalent wavevectors, its frequency, speed and lifetime, and their joint share: branch 3 at q = (1/7, 0, 1/9), ×4, 55 cm⁻¹, 7.2 km/s, 3.8 ps, 3.7%; branch 2 at q = (3/7, 1/3, 1/9), ×8, 57 cm⁻¹, 6.0 km/s, 3.4 ps, 3.4%; branch 2 at q = (2/7, 1/3, 1/9), ×8, 56 cm⁻¹, 5.6 km/s, 3.0 ps, 2.9%; branch 3 at q = (0, 0, 1/9), ×2, 54 cm⁻¹, 7.5 km/s, 5.1 ps, 2.6%; branch 2 at q = (1/7, 2/3, 1/9), ×8, 66 cm⁻¹, 5.3 km/s, 2.9 ps, 2.4%; branch 2 at q = (3/7, 2/3, 1/9), ×8, 60 cm⁻¹, 5.4 km/s, 2.6 ps, 2.1%; branch 2 at q = (2/7, 2/3, 1/9), ×8, 64 cm⁻¹, 5.4 km/s, 2.5 ps, 2.1%; branch 1 at q = (0, 0, 1/9), ×2, 12 cm⁻¹, 2.0 km/s, 58 ps, 2.0%. The modes nearest Γ also stand for the longer waves that the mesh misses, so their shares, and those of the lowest frequencies, depend on the mesh. The four-phonon rates are sampled at random, so the lifetime and share of a mode that is scattered mostly that way can be far off.", "It would be 68% higher without four-phonon scattering, the same with one isotope of each element, and 2% lower by relaxation times, which treat every collision as resisting the flow. Tunnelling between modes gives 30% of it, or 0.72 W/(m K), which is left out of the shares of the heat above. Our own correction for the longest sound waves, which phono3py's mesh samples poorly, gives 6% of the conductivity. In grains of 100 nm, whose walls scatter every phonon, it is 2.21 W/(m K), or 93% as much. That includes 0.72 W/(m K) of tunnelling, which was calculated again with the walls' scattering added to the modes' widths. Of the heat in those grains, tunnelling aside, half is carried below 81 cm⁻¹ and nine tenths below 473, and the lowest three branches carry 55%. With tunnelling, the conductivity within such a grain is 0.90 W/(m K) along a, 1.41 along b and 4.31 along c. Tunnelling isn't calculated again for the mean values without four-phonon scattering and with one isotope of each element, but is held at 0.72 W/(m K).", "By the fitted force constants, the lowest optical mode at Γ is 87 cm⁻¹, moving the atoms mostly along a, with 62% of its kinetic energy on K and 34% on O (23% on O2 and 11% on O3); and the lowest mode of the waves that double the cell, at the zone-boundary point q = (1, 0, 0) ≡ (0, 1, 0), is 26 cm⁻¹, moving the atoms mostly along a, with 56% of its kinetic energy on O (25% on O3 and 22% on O2), 23% on Al and 18% on K. Under 40 cm⁻¹ the fit can be off by tens of cm⁻¹, and can hide a weak instability. A mode can be low because its atoms are heavy, so these shares needn't show which atom is held most loosely.", "At 600 K its phonons are strongly damped. Heat then also shifts their frequencies, which is left out, and can change the value by a third or more. The widths and the four-phonon share may be too high, and the conductivity too low, since the crystal has stiff bonds, with phonons up to 3597 cm⁻¹, and where such bonds swing, as in a molecular ion, this method can overstate four-phonon scattering. Hydrogen's zero-point motion is large, and its effect on the force constants is left out. In our test, r²SCAN gave LiH 1.5 times its measured conductivity, and NaH 3 times a pressed pellet's.", "A separate calculation of its harmonic spectrum, by frozen waves, found no imaginary mode at its own wavevectors."]}, "run_times": {"this_property": ["Drawing of randomly displaced supercells: 2 s on 4 vCPUs (AMD EPYC).", "r²SCAN single point, 58 runs: from 5 s (80 atoms, 4 k-points) to 13 s (100 atoms, 6 k-points) on 16 vCPUs, summing to 8.7 min.", "r²SCAN single point, 16 runs: from 12 s (60 atoms, 4 k-points) to 19 s (60 atoms, 6 k-points) on 4 vCPUs (AMD EPYC), summing to 4.1 min.", "r²SCAN DFPT permittivity and Born charges with their ground state (20 atoms, 48 k-points, further k-points of its own for the field's response): 8 s on 16 vCPUs (AMD EPYC).", "phono3py and FourPhonon, phonon Boltzmann transport with three-phonon scattering and randomly sampled four-phonon processes, after a fit of force constants to given forces (20 atoms, 378 three-phonon q-points): 3.4 min on 16 vCPUs (Intel Xeon).", "Together these used 3.5 vCPU-hours."]}}